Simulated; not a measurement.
{"formula": "C5H4N2O4Zn", "space_group": "P2_1/c", "property": "orbital make-up of the electronic states", "method": {"name": "r²SCAN+rVV10, with Löwdin's projections of the states", "program": "our DFT code", "known_error": "In our tests on 61 crystals, our DFT code and VASP agreed within 0.05 eV on a centre and 1 point on a share nine times in ten, but another choice of orbitals often changes a share by 10 to 60% of itself, and typically moves a centre by 0.1 eV, or by 0.3 for an early metal's d and 0.7 for a metal's p."}, "notes": ["Our DFT code projects the states on free atoms' orbitals, made orthogonal by Löwdin's method, and our own script averages over energy, so counts and shares are approximate.", "A shell's centre is the mean energy of the middle 80% of its filled states, over all its element's atoms, and its marks are the means around their 10% and 90% points. Its count includes its share of the bonds, so a formally empty shell has one too.", "In our tests against measurement (in arXiv:1505.05245 and arXiv:2007.11150), r²SCAN put the d states of Zn and Cd 1.6 to 3.2 eV too high.", "Energies are from the valence-band top, and states are counted down to −12 eV, or −17 for Zn 3d. A shell may have gaps between its marks, so its centre is a mean and needn't be a level. Weight in a distant band can pull a mark far out, and the centre too.", "The shares of the highest filled and the lowest empty state are means over any states that are degenerate with them. Those within 0.3 eV can differ, since a flatter band nearby can outweigh that state.", "The rest of the states lies in shells that aren't named, such as most elements' outer s, or in no orbital, as between the atoms. Most metals' empty p shells aren't projected on, so their neighbours' counts and shares take in part of that weight.", "The remaining notes are on the crystal's structure and ground state.", "The gap in r²SCAN+rVV10 is typically 20 to 30% too narrow, by our tests."], "caution": "Some of these results are doubtful; see the notes after them.", "values": {"filled_shells": {"Zn 3d": {"electrons_per_atom": 10.0, "centre_eV": -4.38, "lower_mark_eV": -5.6, "upper_mark_eV": -2.5}, "C 2p": {"electrons_per_atom": 2.4, "centre_eV": -5.48, "lower_mark_eV": -10.2, "upper_mark_eV": -0.5}, "O 2p": {"electrons_per_atom": 4.8, "centre_eV": -3.93, "lower_mark_eV": -7.9, "upper_mark_eV": -1.0}, "N 2p": {"electrons_per_atom": 3.7, "centre_eV": -5.22, "lower_mark_eV": -10.1, "upper_mark_eV": -1.7}, "H 1s": {"electrons_per_atom": 0.6, "centre_eV": -6.94, "lower_mark_eV": -10.2, "upper_mark_eV": -4.7}}, "shares_within_0.3_eV_of_the_valence_band_top_percent": {"C 2p": 50, "O 2p": 34, "Zn 3d": 8, "N 2p": 5, "the rest": 2}, "shares_within_0.3_eV_of_the_conduction_band_bottom_percent": {"O 2p": 48, "C 2p": 47, "the rest": 5}, "shares_of_the_highest_filled_state_percent": {"C 2p": 95, "N 2p": 4, "O 2p": 1, "the rest": 1}, "shares_of_the_lowest_empty_state_percent": {"O 2p": 47, "C 2p": 47, "H 1s": 1, "the rest": 5}}, "structure": {"cell": {"a": 8.361, "b": 9.301, "c": 8.092, "beta": 93.36}, "sites": [["Zn", "4e", 0.123, 0.2411, 0.3766], ["C", "4e", 0.0233, 0.0185, 0.0925], ["C", "4e", 0.0856, 0.53, 0.0151], ["C", "4e", 0.4087, 0.0642, 0.8044], ["C", "4e", 0.4278, 0.5688, 0.6845], ["C", "4e", 0.4766, 0.2311, 0.4148], ["O", "4e", 0.0066, 0.0748, 0.802], ["O", "4e", 0.0883, 0.1386, 0.1214], ["O", "4e", 0.0977, 0.655, 0.0744], ["O", "4e", 0.2, 0.0485, 0.4805], ["N", "4e", 0.35, 0.3095, 0.3655], ["N", "4e", 0.3876, 0.699, 0.6141], ["H", "4e", 0.2751, 0.7432, 0.5941], ["H", "4e", 0.3297, 0.5192, 0.2564], ["H", "4e", 0.3386, 0.493, 0.7193], ["H", "4e", 0.4725, 0.1264, 0.4711]], "relaxed_in": "r²SCAN+rVV10", "starting_structure": "a measured one from the Crystallography Open Database"}, "ground_state": {"method": "r²SCAN+rVV10", "program": "our DFT code", "energy_above_hull_meV_per_atom": 146, "magnetic_order": "none"}, "notes_on_the_results": {"notes": ["What a shell has below the lowest energy that is counted, as in the 2s bands of N, O and F, is left out, so its count can be short. That limit may run through a band here, so the marks and centres of C 2p, N 2p and H 1s may depend on it."]}, "run_times": {"this_property": ["Our DFT code, r²SCAN+rVV10 single point with density of states (64 atoms, 3×3×3 k-mesh, 294-point k-mesh for the density of states): 2.2 min on 16 vCPUs (AMD EPYC)."]}}